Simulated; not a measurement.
{"formula": "Pd8AuP2", "space_group": "C2/m", "property": "optical response and colour of a metal", "method": {"name": "r²SCAN", "program": "dft", "known_error": "In our tests on 21 metals, its reflectance near 633 nm missed the measured one by 4 percentage points in the median, but by 19 to 28 in copper, TiN and AuAl₂, and in an earlier test by 38 in VN."}, "notes": ["The spectrum is that of independent particles, without local fields or spin–orbit coupling. The free electrons' damping isn't calculated, but taken as 0.1 eV. The transitions between bands are smeared by 0.1 eV, and their lifetimes, which would smooth peaks and dips, are left out.", "A reflectance is a flat surface's at normal incidence, and the colour is that of its mirror reflection in daylight. They and ε are means over polarisations. The film is free-standing and has that mean ε, and the sunlight is AM1.5G. The sphere is far smaller than the wavelength, and a value for a range is a mean over photon energy.", "The lowest plasmon is taken as the first energy at which ε₁ rises through zero with an ε₂ under 2, or under 5 if that zero is sharp."], "values": {"unscreened_plasma_energy_of_free_electrons_eV": 4.02, "least_unscreened_plasma_energy_over_polarisations_eV": 3.7, "polarisation_of_plasmon_and_onset": "in the direction in which the crystal conducts best", "lowest_plasmon_eV": null, "interband_onset_eV": null, "reflectance_percent": {"450 nm": 52, "550 nm": 55, "633 nm": 57, "650 nm": 57}, "permittivity_at_633_nm": {"ε1": -4.1, "ε2": 18}, "interband_ε2": {"0.5 eV": 74, "0.75 eV": 47, "1 eV": 35, "1.25 eV": 27, "1.5 eV": 24, "2 eV": 17, "3 eV": 11, "5 eV": 5.8}, "plasmonic_quality_−ε1/ε2_at_633_nm": 0.23, "colour_CIELAB": {"L*": 79, "a*": 0, "b*": 3, "C*": 3}, "sunlight_absorbed_by_an_opaque_piece_percent": 39, "daylight_through_a_10_nm_film_percent": 27, "width_of_hyperbolic_range_eV": 0.0, "absorption_of_a_small_sphere_in_water_um2_per_um3": {"400 to 700 nm": 19, "700 to 1350 nm": 5.4}, "mean_interband_ε2_from_800_to_2500_nm": 37}, "structure": {"cell": {"a": 7.278, "b": 10.751, "c": 4.405, "beta": 104.19}, "sites": [["Pd", "4g", 0, 0.2513, 0], ["Pd", "4i", 0.3873, 0, 0.1966], ["Pd", "8j", 0.1969, 0.1306, 0.5905], ["Au", "2a", 0, 0, 0], ["P", "4h", 0, 0.3218, 0.5]], "relaxed_in": "r²SCAN", "starting_structure": "a calculated one from the Alexandria database"}, "ground_state": {"method": "r²SCAN", "program": "dft", "energy_above_hull_meV_per_atom": 15, "magnetic_order": "none"}, "notes_on_the_results": {"notes": ["The free electrons' plasma energy is 4.02 eV (4.3 at 35° from c, 4.0 along b and 3.7 at 49° from a). The plasmon is given for light polarised in the direction in which the crystal conducts best. That polarisation's ε₁ first rises through zero at 5.90 eV, but with an ε₂ of 4.8 that is too damped to count as a plasmon. With such a loss a zero counts only if its width is under a fifth of its energy, and this one's width is more than that energy. That polarisation has no plasmon up to 24 eV.", "For light polarised in the direction in which the crystal conducts best, the ε₂ of the transitions between bands is already over 1 at 0.3 eV, the lowest energy that is looked at, so no onset is given.", "The absorption of a small sphere of it in water has no strong, clear peak between 0.5 and 5 eV, but rises to 73 μm² per μm³ by 5 eV. The sphere's plasmon needs ε₁ near −3.5 and a small ε₂.", "From 4.76 eV to 6.17 eV, ε₁ is negative for one polarisation and positive for another, and that is the widest of several such stretches. But to count as hyperbolic it has to be larger in size than ε₂ in both, and no such range is 0.05 eV wide. Within that stretch it comes nearest at 5.39 eV, where ε is −0.45 + 5.1i along b and 0.47 + 5.4i at 49° from a."]}, "run_times": {"this_property": ["r²SCAN single point with independent-particle optics (11 atoms, 360 k-points, 180-point k-mesh for the optics, 179 bands, k·p interpolation between the k-points): 64 s on 16 vCPUs (AMD EPYC)."]}}